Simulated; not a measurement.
{"formula": "Cu3Co3Te8", "space_group": "R-3m", "property": "relaxed structure and formation energy", "method": {"name": "r²SCAN", "program": "dft", "known_error": "On compounds other than oxides and halides in our tests, it missed measured formation enthalpies by 0.06 eV per atom and volumes by 1.6% on average. Its competing phases and elements may have used any of our builds. Put on one zero, their energies agreed within 0.13 meV per atom in nine of ten, but about one magnetic run in fifty ended in another state."}, "notes": ["A learned potential took the relaxation's first steps, and DFT finished it. No distortion of lower symmetry was looked for, except any that an order of spins or orbitals brings, so the crystal may be unstable against one.", "The values with spin–orbit coupling rest on a further run, with no atom moved. All the others leave it out.", "The hull is built from a list of measured and predicted phases of these elements, in the same method. Most of those were relaxed by a learned potential and then loosely by DFT, which in a few left the potential's cell as it was.", "In our tests the cohesive energies of 22 transition metals missed by 0.4 eV per atom on average, and a compound carries its elements' errors in proportion.", "The states at the Fermi level are averaged over about 0.1 eV.", "A label such as Cu1 counts that element's sites, in the structure's order.", "The formation energy is relative to fcc Cu, ferromagnetic fcc Co (lower in r²SCAN than its usual form) and trigonal Te.", "Our list of phases has no other structure of this formula, so none was compared."], "values": {"formation_energy_eV_per_atom": -0.119, "energy_above_hull_meV_per_atom": 28, "cohesive_energy_eV_per_atom": 3.26, "band_gap_eV": 0.0, "states_at_fermi_level_per_eV_per_atom": 0.4, "unenhanced_sommerfeld_coefficient_mJ_per_K2_per_mol_of_atoms": 0.94, "density_g_per_cm3": 7.34, "volume_Å3_per_atom": 22.42, "magnetic_order": "none", "formation_energy_with_spin_orbit_eV_per_atom": -0.117, "band_gap_with_spin_orbit_eV": 0.0, "states_at_fermi_level_with_spin_orbit_per_eV_per_atom": 0.4, "dimensions_of_bonding": 3, "is_polar": false, "nearest_neighbours_Å": {"Cu–Te": 2.54, "Co–Te": 2.55}, "neighbours": {"Cu1": "6 Te at 2.65 Å [CuTe₆ octahedron, angles 82 to 98°]", "Cu2": "4 Te (3 at 2.54 and 1 at 2.58 Å) [CuTe₄ tetrahedron]", "Co": "6 Te (4 at 2.55 and 2 at 2.57 Å) [CoTe₆ octahedron, angles 84 to 96°]", "Te1": "3 Co at 2.57 Å and 1 Cu at 2.58 Å", "Te2": "2 Cu at 2.54 and 2.65 Å and 2 Co at 2.55 Å"}, "shortest_distances_of_other_pairs_Å": {"Co–Co": 3.79, "Cu–Co": 3.84}, "lowest_mixture_of_other_formulas": [{"formula": "CuCo2Te4", "space_group": "Fd-3m", "share_of_atoms": 0.75, "formation_energy_eV_per_atom": -0.17, "structure_is_by_analogy": true}, {"formula": "CuTe", "space_group": "C2/m", "share_of_atoms": 0.214, "formation_energy_eV_per_atom": -0.091, "structure_is_from": "our own calculations"}, {"formula": "Te", "share_of_atoms": 0.036}], "energy_above_that_mixture_meV_per_atom": 28}, "structure": {"cell": {"a": 7.581, "c": 18.922}, "sites": [["Cu", "3a", 0, 0, 0], ["Cu", "6c", 0, 0, 0.374], ["Co", "9d", 0.5, 0, 0.5], ["Te", "6c", 0, 0, 0.2379], ["Te", "18h", 0.1538, 0.8462, 0.091]], "relaxed_in": "r²SCAN", "before_relaxation": {"source": "a guess, made by putting other elements into a known structure and scaling its cell", "space_group": "R-3m", "cell": {"a": 7.641, "c": 19.134}, "sites": [["Cu", "3a", 0, 0, 0], ["Cu", "6c", 0, 0, 0.3743], ["Co", "9d", 0.5, 0, 0.5], ["Te", "6c", 0, 0, 0.2431], ["Te", "18h", 0.1568, 0.8432, 0.0872]]}}, "notes_on_the_results": {"notes": ["Through its 6 Te, Cu1 shares edges with 6 Co, and corners with 6 Cu (Cu–Te–Cu 118°). Through its 4 Te, Cu2 shares corners with 3 Cu (Cu–Te–Cu 118°) and 9 Co. Through its 6 Te, Co shares edges with 2 Cu and 4 Co, and corners with 6 Cu.", "The CuTe in the mixture lies 12 meV per atom below a measured form, which is in space group Pmmn (COD 1526237).", "No lower state came from starting with parallel or opposed spins."]}, "run_times": {"relaxation_and_ground_state": ["The learned potential PET-OMat, first guess at the structure, which DFT may not use (14 atoms): 11 s on 4 vCPUs (AMD EPYC).", "r²SCAN single point, 7 runs (14 atoms): from 12 s (128 k-points, light settings) to 30 s (98 k-points, spin-polarised, light settings) on 4 vCPUs, summing to 2.4 min.", "r²SCAN single point, 11 runs: from 14 s (14 atoms, 7×7×7 k-mesh) to 78 s (28 atoms, 64 k-points, spin-polarised, light settings) on 16 vCPUs, summing to 5.7 min.", "r²SCAN relaxation, 2 runs (14 atoms): 8 s (5×5×5 k-mesh, 5 steps) and 21 s (7×7×7 k-mesh, 4 steps) on 16 vCPUs.", "r²SCAN single point with band energies (14 atoms, 196 k-points, bands at 101 k-points): 21 s on 16 vCPUs (AMD EPYC).", "r²SCAN single point with density of states (14 atoms, 4×4×4 k-mesh, 8×8×8 k-mesh for the density of states): 12 s on 16 vCPUs (AMD EPYC).", "r²SCAN+SOC single point with density of states (14 atoms, 4×4×4 k-mesh, 8×8×8 k-mesh for the density of states): 40 s on 16 vCPUs (AMD EPYC).", "Together these used 2.1 vCPU-hours."]}}